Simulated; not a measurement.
{"formula": "ZrS3", "space_group": "Cmcm", "property": "Bader charges", "method": {"name": "r²SCAN+rVV10, with Bader's analysis of the density", "program": "our DFT code", "known_error": "In our tests on over 100 crystals, our DFT code's and VASP's mean charges of an element differed by 0.01 e in the median, and by about 0.3 e at most, in perchlorates, where our DFT code's match a calculation with all the electrons."}, "notes": ["Sites are numbered by element in the order of the structure's list, and are given only where an element's atoms differ by 0.05 e or more.", "A Bader charge is not an oxidation state: in a salt it's usually smaller, and in an alloy it also counts how the atoms share the space.", "Our own script averages the atoms' charges, and gives any maximum of the density on a bond between two like atoms of a non-metal or metalloid to those atoms.", "The remaining notes are on the crystal's structure and ground state.", "The gap in r²SCAN+rVV10 is typically 20 to 30% too narrow, by our tests."], "caution": "The crystal's structure or ground state is in some doubt; see the notes after the results.", "values": {"mean_charges_e": {"Zr": 2.12, "S": -0.71}, "charges_of_unlike_sites_e": {"S1": -1.13, "S2": -0.49}, "mean_basin_volumes_Å3": {"Zr": 12.1, "S": 24.4}}, "structure": {"cell": {"a": 5.144, "b": 18.237, "c": 3.637}, "sites": [["Zr", "4c", 0, 0.1742, 0.25], ["S", "4c", 0, 0.7233, 0.25], ["S", "8g", 0.2015, 0.9118, 0.25]], "relaxed_in": "r²SCAN+rVV10", "starting_structure": "a calculated one from the Alexandria database"}, "ground_state": {"method": "r²SCAN+rVV10", "program": "our DFT code", "energy_above_hull_meV_per_atom": 7, "magnetic_order": "none"}, "notes_on_the_results": {"notes": ["The remaining notes are on the crystal's structure and ground state.", "The crystal lies 7 meV per atom above another structure of this formula, one from the Materials Project in space group P2_1/m."]}, "run_times": {"this_property": ["Our DFT code, r²SCAN+rVV10 single point with Bader charges (8 atoms, 200 k-points): 14 s on 4 vCPUs (AMD EPYC)."]}}